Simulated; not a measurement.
{"material": "Re(0001) on Li-ended LiAlO₂(101) (γ-LiAlO₂ structure)", "family": "metal films on oxides and halides", "design": {"metal": "Re(0001)", "substrate": "LiAlO2(101):Li"}, "interface": "Re(0001) on Li-ended LiAlO₂(101) (γ-LiAlO₂ structure)", "metal_structure": "hcp", "model": "A clean film on a clean face, at 0 K. It is strained to a common cell with at least six of its atoms to a layer, and never to a smaller one or a multiple of that, even where the two lattices match, so it usually meets the face at many different sites. The work of adhesion is the work to part them, or twice the metal's surface energy if that is less. The contact angle follows from it by the Young–Dupré equation.", "method": "r²SCAN+rVV10 with PAW at 450 eV, in the DFT code. The learned potential PET-MAD searched for the face's reconstruction and the film's placing, and DFT relaxed the lowest that it found, with the ceramic's lower half held and the film's outer layers rigid. There is no dipole correction. Each material's crystal and surface energy, and an insulator's band edges, were calculated once beforehand, and aren't among this design's timed runs.", "check_against_measurements": {"summary": "The work of adhesion was compared with published wetting, mostly read at second hand (Harding 1970, Ogino 1973, Li 1992, Gladkikh 2015, and others). Nearly all is of liquid drops, whose works were divided by 0.78, the median ratio of the liquids' measured tensions to the calculated surface energies. On 46 pairs, changes were 0.73 J/m² off, against 0.84 for predicting none, but changes of substrate alone were no better than predicting none, and Fe, Co and Ni on silica came out about 1 J/m² too low. So the least change is supported only for a change of metal. A single contact angle, fitted to all pairs, does better, at 0.60. Pairs that reacted in the laboratory were left out, though some are allowed here, such as Ti on MgO. The angle was not scored, and the height and the barrier are unchecked. Three pairs that were found later, on Y₂O₃ and BaTiO₃, were missed by 0.4 to 0.6 J/m², and leave those figures nearly as they are. Only 16 of the listed crystals were compared, so the rest are unchecked, as are films of Sb, Bi and compounds.", "properties": {"work of adhesion": {"bar": "missed, with an error in a change of 0.73 J/m² where at most 0.45 was allowed, and 73% of signs right where 80% were needed", "least_change_taken_as_resolved": "0.8 J/m²"}}, "failed": {"a work of adhesion's change between two substrates": "an error in a change of 0.68 J/m², against a bar of 0.45 and 0.60 for predicting no change"}}, "warnings": ["This face's ending names its highest atoms, or an ionic crystal's highest cation, which needn't make up its whole outer plane."], "work_of_adhesion_J_per_m2": 0.84, "work_to_part_J_per_m2": 0.84, "work_to_part_before_sides_relax_J_per_m2": 1.38, "work_to_part_by_PET_MAD_J_per_m2": 0.68, "given_back_as_sides_relax_J_per_m2": {"film": 0.2, "ceramic": 0.35}, "contact_angle_degrees": 138, "metal_surface_energy_J_per_m2": 3.21, "ceramic_surface_energy_mean_of_both_faces_J_per_m2": 1.73, "first_layer_above_highest_ceramic_atom_angstrom": 2.21, "first_layer_to_nearest_ceramic_atom": {"Re–O": {"least_angstrom": 2.01, "mean_angstrom": 3.19, "film_atoms": 13, "film_atoms_near_the_least": 2, "near_means_within_angstrom": 0.35}, "Re–Al": {"least_angstrom": 3.52, "mean_angstrom": 4.29, "film_atoms": 13, "film_atoms_near_the_least": 2, "near_means_within_angstrom": 0.35}, "Re–Li": {"least_angstrom": 2.64, "mean_angstrom": 3.01, "film_atoms": 13, "film_atoms_near_the_least": 7, "near_means_within_angstrom": 0.35}}, "in_the_top_angstrom_of_a_cell_of_the_bare_face": "2 Li and 2 O", "area_angstrom2": 83.1, "film_principal_strains": [0.0364, -0.0598], "angle_as_laid_between_film_shortest_in_plane_bond_and_face_shortest_repeat_degrees": 12.7, "k_mesh": [3, 3, 1], "electron_barrier_with_HSE06_edges_eV": 2.73, "ceramic_HSE06_gap_on_its_mesh_eV": 6.59, "barrier_range_over_the_middle_atoms_eV": 0.31, "barrier_definition": "The bulk's HSE06 conduction edge, lined up on the electrostatic potential at the slab's middle atoms, less the slab's r²SCAN+rVV10 Fermi level. The range is the span of those atoms' line-ups. That span is between single sites of a thin, relaxed slab, and isn't the mean's error. In 173 test designs the innermost atoms alone moved the mean by at most about 0.25 eV.", "bulk_HSE06_and_r2SCAN_edges_seconds_on_16_CPUs": 29, "crystals": ["LiAlO₂ is indexed in P41212, with a = 5.143 Å, c = 6.233 Å, as DFT relaxed it. It started from the Crystallography Open Database's entry 4002659, which PET-MAD relaxed first."], "structure_relaxed_by_PET_MAD": {"cell_angstrom": [[-8.081, 5.143, 0.0], [-8.081, -5.143, 0.0], [0.0, 0.0, 31.161]], "elements": ["O", "O", "Al", "Al", "O", "O", "O", "O", "Al", "Al", "Al", "Al", "O", "O", "O", "O", "Al", "Al", "O", "O", "Li", "Li", "O", "O", "Li", "Li", "Li", "Li", "O", "O", "Li", "Li", "O", "O", "Al", "Al", "O", "O", "O", "O", "Al", "Al", "Al", "Al", "O", "O", "O", "O", "Al", "Al", "O", "O", "Li", "Li", "O", "O", "Li", "Li", "Li", "Li", "O", "O", "Li", "Li", "O", "O", "Al", "Al", "O", "O", "O", "O", "Al", "Al", "Al", "Al", "O", "O", "O", "O", "Al", "Al", "O", "O", "Li", "Li", "O", "O", "Li", "Li", "Li", "Li", "O", "O", "Li", "Li", "Re", "Re", "Re", "Re", "Re", "Re", "Re", "Re", "Re", "Re", "Re", "Re", "Re", "Re", "Re", "Re", "Re", "Re", "Re", "Re", "Re", "Re", "Re", "Re", "Re", "Re", "Re", "Re", "Re", "Re", "Re", "Re", "Re", "Re", "Re", "Re", "Re", "Re", "Re", "Re", "Re", "Re", "Re", "Re", "Re", "Re", "Re", "Re", "Re", "Re", "Re", "Re"], "positions_angstrom": [[-4.962, 1.299, 5.5], [-13.043, 1.299, 5.5], [-6.441, 0.74, 6.029], [-14.522, 0.74, 6.029], [-7.016, 4.312, 5.919], [-7.016, -0.831, 5.919], [-2.26, 0.896, 6.5], [-10.341, 0.896, 6.5], [-10.308, -0.763, 6.811], [-2.227, -0.763, 6.811], [-3.824, 1.706, 6.714], [-11.905, 1.706, 6.714], [-11.701, -1.706, 6.876], [-3.62, -1.706, 6.876], [-7.287, 1.692, 7.191], [-7.287, -3.451, 7.191], [-7.358, 3.442, 7.348], [-7.358, -1.701, 7.348], [-9.054, -1.447, 7.739], [-9.054, 3.696, 7.739], [-9.127, -3.544, 7.747], [-9.127, 1.598, 7.747], [-4.386, 1.087, 8.312], [-12.467, 1.087, 8.312], [-12.678, -0.965, 8.351], [-4.598, -0.965, 8.351], [-6.155, 1.641, 8.861], [-6.155, -3.502, 8.861], [-6.369, 3.68, 8.8], [-6.369, -1.463, 8.8], [-9.802, -1.612, 9.482], [-9.802, 3.531, 9.482], [-9.837, -3.651, 9.534], [-9.837, 1.491, 9.534], [-3.392, 0.911, 9.764], [-11.473, 0.911, 9.764], [-11.474, -0.849, 9.971], [-3.394, -0.849, 9.971], [-7.113, 0.866, 10.343], [-7.113, -4.277, 10.343], [-6.919, 4.253, 10.374], [-6.919, -0.89, 10.374], [-8.608, -3.472, 10.778], [-8.608, 1.671, 10.778], [-8.402, -1.718, 10.824], [-8.402, 3.424, 10.824], [-4.084, 1.718, 11.161], [-12.164, 1.718, 11.161], [-12.158, -1.671, 11.372], [-4.077, -1.671, 11.372], [-13.782, -1.065, 11.648], [-5.704, -1.078, 11.653], [-5.736, 0.963, 11.762], [-13.81, 0.981, 11.842], [-9.131, -4.027, 12.37], [-9.171, 1.075, 12.339], [-9.332, -0.971, 12.356], [-9.299, 4.173, 12.37], [-2.871, 1.609, 12.799], [-10.967, 1.59, 12.814], [-11.157, -1.493, 12.8], [-3.044, -1.504, 12.797], [-6.495, 3.529, 13.312], [-6.459, -1.557, 13.392], [-6.516, 1.506, 13.396], [-6.465, -3.588, 13.579], [-8.094, -4.222, 13.786], [-8.132, 0.899, 13.754], [-8.153, -0.859, 13.996], [-8.095, 4.304, 13.969], [-3.775, 0.855, 14.345], [-11.896, 0.849, 14.383], [-11.725, -0.919, 14.356], [-3.498, -0.899, 14.373], [-5.313, 1.626, 14.685], [-13.327, 1.727, 14.862], [-13.21, -1.742, 14.856], [-4.992, -1.666, 14.946], [-8.75, -3.436, 15.245], [-8.808, 1.718, 15.177], [-8.917, -1.666, 15.382], [-8.728, 3.48, 15.419], [-10.524, -1.1, 15.57], [-2.249, -0.994, 15.592], [-2.344, 0.932, 15.904], [-10.481, 0.878, 15.883], [-6.018, 0.997, 16.134], [-13.945, 1.205, 16.434], [-13.704, -0.581, 16.361], [-5.079, -0.492, 16.521], [-6.281, 2.598, 16.779], [-6.673, -2.33, 16.848], [-7.52, 3.939, 16.652], [-8.066, -1.107, 16.803], [-7.713, -4.497, 16.593], [-7.779, 0.687, 16.493], [-15.386, -1.164, 18.792], [-17.85, -0.322, 18.997], [-19.645, -2.31, 18.94], [-21.566, -4.207, 18.754], [-20.29, 0.503, 19.008], [-22.095, -1.474, 19.159], [-24.068, -3.481, 19.103], [-22.755, 1.218, 19.043], [-24.632, -0.775, 18.774], [-26.558, -2.699, 18.99], [-25.297, 1.994, 18.992], [-27.158, 0.033, 18.997], [-20.935, 3.281, 19.036], [-23.016, -4.751, 21.079], [-17.455, 1.204, 21.182], [-19.316, -0.773, 21.14], [-21.178, -2.791, 21.156], [-19.932, 2.03, 21.173], [-21.794, 0.064, 21.245], [-23.692, -1.904, 21.186], [-22.439, 2.809, 21.155], [-24.293, 0.795, 21.138], [-26.144, -1.141, 21.13], [-16.803, -1.538, 21.112], [-18.681, -3.506, 21.142], [-28.636, -0.328, 21.145], [-15.346, -1.132, 23.436], [-17.832, -0.34, 23.436], [-19.697, -2.318, 23.436], [-21.562, -4.296, 23.436], [-20.318, 0.451, 23.436], [-22.183, -1.527, 23.436], [-24.048, -3.505, 23.436], [-22.805, 1.242, 23.436], [-24.67, -0.736, 23.436], [-26.534, -2.714, 23.436], [-25.291, 2.033, 23.436], [-27.156, 0.055, 23.436], [-20.94, 3.22, 23.436], [-23.012, -4.692, 25.66], [-17.418, 1.242, 25.66], [-19.283, -0.736, 25.66], [-21.147, -2.714, 25.66], [-19.904, 2.033, 25.66], [-21.769, 0.055, 25.66], [-23.634, -1.923, 25.66], [-22.39, 2.824, 25.66], [-24.255, 0.846, 25.66], [-26.12, -1.132, 25.66], [-16.796, -1.527, 25.66], [-18.661, -3.505, 25.66], [-28.606, -0.341, 25.66]]}, "structure_relaxed_by_DFT": {"cell_angstrom": [[-8.081, 5.143, 0.0], [-8.081, -5.143, 0.0], [0.0, 0.0, 31.161]], "elements": ["O", "O", "Al", "Al", "O", "O", "O", "O", "Al", "Al", "Al", "Al", "O", "O", "O", "O", "Al", "Al", "O", "O", "Li", "Li", "O", "O", "Li", "Li", "Li", "Li", "O", "O", "Li", "Li", "O", "O", "Al", "Al", "O", "O", "O", "O", "Al", "Al", "Al", "Al", "O", "O", "O", "O", "Al", "Al", "O", "O", "Li", "Li", "O", "O", "Li", "Li", "Li", "Li", "O", "O", "Li", "Li", "O", "O", "Al", "Al", "O", "O", "O", "O", "Al", "Al", "Al", "Al", "O", "O", "O", "O", "Al", "Al", "O", "O", "Li", "Li", "O", "O", "Li", "Li", "Li", "Li", "O", "O", "Li", "Li", "Re", "Re", "Re", "Re", "Re", "Re", "Re", "Re", "Re", "Re", "Re", "Re", "Re", "Re", "Re", "Re", "Re", "Re", "Re", "Re", "Re", "Re", "Re", "Re", "Re", "Re", "Re", "Re", "Re", "Re", "Re", "Re", "Re", "Re", "Re", "Re", "Re", "Re", "Re", "Re", "Re", "Re", "Re", "Re", "Re", "Re", "Re", "Re", "Re", "Re", "Re", "Re"], "positions_angstrom": [[-4.962, 1.299, 5.5], [-13.043, 1.299, 5.5], [-6.441, 0.74, 6.029], [-14.522, 0.74, 6.029], [-7.016, 4.312, 5.919], [-7.016, -0.831, 5.919], [-2.26, 0.896, 6.5], [-10.341, 0.896, 6.5], [-10.308, -0.763, 6.811], [-2.227, -0.763, 6.811], [-3.824, 1.706, 6.714], [-11.905, 1.706, 6.714], [-11.701, -1.706, 6.876], [-3.62, -1.706, 6.876], [-7.287, 1.692, 7.191], [-7.287, -3.451, 7.191], [-7.358, 3.442, 7.348], [-7.358, -1.701, 7.348], [-9.054, -1.447, 7.739], [-9.054, 3.696, 7.739], [-9.127, -3.544, 7.747], [-9.127, 1.598, 7.747], [-4.386, 1.087, 8.312], [-12.467, 1.087, 8.312], [-12.678, -0.965, 8.351], [-4.598, -0.965, 8.351], [-6.155, 1.641, 8.861], [-6.155, -3.502, 8.861], [-6.369, 3.68, 8.8], [-6.369, -1.463, 8.8], [-9.802, -1.612, 9.482], [-9.802, 3.531, 9.482], [-9.837, -3.651, 9.534], [-9.837, 1.491, 9.534], [-3.392, 0.911, 9.764], [-11.473, 0.911, 9.764], [-11.474, -0.849, 9.971], [-3.394, -0.849, 9.971], [-7.113, 0.866, 10.343], [-7.113, -4.277, 10.343], [-6.919, 4.253, 10.374], [-6.919, -0.89, 10.374], [-8.608, -3.472, 10.778], [-8.608, 1.671, 10.778], [-8.402, -1.718, 10.824], [-8.402, 3.424, 10.824], [-4.084, 1.718, 11.161], [-12.164, 1.718, 11.161], [-12.158, -1.671, 11.372], [-4.077, -1.671, 11.372], [-13.78, -1.062, 11.642], [-5.7, -1.067, 11.645], [-5.735, 0.965, 11.76], [-13.811, 0.98, 11.822], [-9.154, -4.05, 12.347], [-9.183, 1.07, 12.328], [-9.341, -0.966, 12.356], [-9.305, 4.175, 12.368], [-2.872, 1.611, 12.796], [-10.973, 1.587, 12.798], [-11.156, -1.503, 12.802], [-3.039, -1.516, 12.789], [-6.502, 3.529, 13.304], [-6.479, -1.552, 13.362], [-6.528, 1.52, 13.378], [-6.49, -3.564, 13.498], [-8.105, -4.217, 13.757], [-8.139, 0.911, 13.74], [-8.156, -0.846, 13.992], [-8.098, 4.31, 13.968], [-3.787, 0.848, 14.322], [-11.914, 0.85, 14.336], [-11.736, -0.919, 14.354], [-3.513, -0.909, 14.356], [-5.322, 1.627, 14.667], [-13.356, 1.722, 14.791], [-13.223, -1.742, 14.841], [-5.014, -1.669, 14.923], [-8.795, -3.429, 15.189], [-8.814, 1.723, 15.166], [-8.933, -1.67, 15.36], [-8.747, 3.484, 15.412], [-10.528, -1.078, 15.57], [-2.273, -0.996, 15.586], [-2.376, 0.957, 15.822], [-10.497, 0.899, 15.819], [-6.001, 0.99, 16.122], [-14.031, 1.215, 16.319], [-13.793, -0.556, 16.295], [-4.962, -0.436, 16.5], [-6.273, 2.594, 16.784], [-6.519, -2.235, 16.708], [-7.566, 3.933, 16.676], [-8.064, -1.145, 16.795], [-7.753, -4.462, 16.542], [-7.766, 0.672, 16.443], [-15.395, -1.166, 18.827], [-17.844, -0.326, 19.026], [-19.649, -2.316, 18.984], [-21.574, -4.247, 18.898], [-20.316, 0.495, 19.058], [-22.116, -1.521, 19.187], [-24.05, -3.496, 19.125], [-22.784, 1.176, 19.077], [-24.608, -0.813, 18.741], [-26.562, -2.719, 19.035], [-25.302, 1.996, 19.031], [-27.124, 0.019, 19.048], [-20.937, 3.275, 19.067], [-23.015, -4.762, 21.113], [-17.448, 1.181, 21.186], [-19.307, -0.779, 21.141], [-21.168, -2.78, 21.167], [-19.914, 2.026, 21.191], [-21.786, 0.037, 21.242], [-23.689, -1.933, 21.189], [-22.428, 2.79, 21.14], [-24.288, 0.793, 21.144], [-26.121, -1.154, 21.131], [-16.795, -1.554, 21.132], [-18.68, -3.519, 21.158], [-28.626, -0.35, 21.147], [-15.328, -1.124, 23.463], [-17.814, -0.333, 23.463], [-19.679, -2.311, 23.463], [-21.544, -4.289, 23.463], [-20.301, 0.458, 23.463], [-22.166, -1.52, 23.463], [-24.03, -3.498, 23.463], [-22.787, 1.25, 23.463], [-24.652, -0.728, 23.463], [-26.517, -2.706, 23.463], [-25.274, 2.041, 23.463], [-27.138, 0.063, 23.463], [-20.922, 3.228, 23.463], [-22.994, -4.684, 25.688], [-17.4, 1.25, 25.688], [-19.265, -0.728, 25.688], [-21.13, -2.706, 25.688], [-19.887, 2.041, 25.688], [-21.751, 0.063, 25.688], [-23.616, -1.915, 25.688], [-22.373, 2.832, 25.688], [-24.238, 0.854, 25.688], [-26.102, -1.124, 25.688], [-16.779, -1.52, 25.688], [-18.643, -3.498, 25.688], [-28.589, -0.333, 25.688]]}, "run_times": ["search of a film's placings with PET-MAD (148 atoms): 136 s on 16 vCPUs (AMD EPYC).", "r²SCAN+rVV10 relaxation of a slab, 5 runs (52 to 148 atoms): 45 to 419 s each on 16 vCPUs (AMD EPYC, Intel Xeon).", "r²SCAN+rVV10 levels of a slab (148 atoms): 225 s on 16 vCPUs (Intel Xeon)."]}